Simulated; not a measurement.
{"formula": "Cs3InBi2", "space_group": "Ibam", "property": "orbital make-up of the electronic states", "method": {"name": "r²SCAN+rVV10, with Löwdin's projections of the states", "program": "our DFT code", "known_error": "In our tests on 61 crystals, our DFT code and VASP agreed within 0.05 eV on a centre and 1 point on a share nine times in ten, but another choice of orbitals often changes a share by 10 to 60% of itself, and typically moves a centre by 0.1 eV, or by 0.3 for an early metal's d and 0.7 for a metal's p."}, "notes": ["Our DFT code projects the states on free atoms' orbitals, made orthogonal by Löwdin's method, and our own script averages over energy, so counts and shares are approximate.", "A shell's centre is the mean energy of the middle 80% of its filled states, over all its element's atoms, and its marks are the means around their 10% and 90% points. Its count includes its share of the bonds, so a formally empty shell has one too.", "Energies are from the valence-band top, and states are counted down to −17 eV. A shell may have gaps between its marks, so its centre is a mean and needn't be a level. Weight in a distant band can pull a mark far out, and the centre too.", "The shares of the highest filled and the lowest empty state are means over any states that are degenerate with them. Those within 0.3 eV can differ, since a flatter band nearby can outweigh that state.", "The empty d shell of Cs isn't projected on, so the other atoms' shares take in part of that weight.", "These states are calculated without spin–orbit coupling, which would split Bi 6p, Cs 5p and In 5p, and could mix or swap the make-up of the band edges.", "The remaining notes are on the crystal's structure and ground state.", "The ground state's two gaps alone don't show whether spin–orbit coupling has inverted the bands.", "Without spin–orbit coupling, the gap in r²SCAN+rVV10 of a compound of Pb, Bi or Po can be far wider than the real one, as it is in PbTe and Bi₂Te₃.", "With spin–orbit coupling a gap in r²SCAN+rVV10 is usually too narrow, unless the bands are inverted, so it needn't be nearer the real one than the gap without."], "caution": "Some of these results are doubtful; see the notes after them.", "structure": {"cell": {"a": 9.006, "b": 16.504, "c": 7.787}, "sites": [["Cs", "4a", 0, 0, 0.25], ["Cs", "8j", 0.2205, 0.3311, 0], ["In", "4b", 0.5, 0, 0.25], ["Bi", "8j", 0.1806, 0.5977, 0]], "relaxed_in": "r²SCAN+rVV10", "starting_structure": "a calculated one from the Alexandria database"}, "values": {"filled_shells": {"Cs 5p": {"electrons_per_atom": 6.0, "centre_eV": -9.77, "lower_mark_eV": -10.4, "upper_mark_eV": -9.3}, "In 5s": {"electrons_per_atom": 1.2, "centre_eV": -4.86, "lower_mark_eV": -8.8, "upper_mark_eV": -4.4}, "In 5p": {"electrons_per_atom": 1.9, "centre_eV": null, "lower_mark_eV": null, "upper_mark_eV": -0.9}, "Bi 6s": {"electrons_per_atom": 1.7, "centre_eV": -9.85, "lower_mark_eV": -10.8, "upper_mark_eV": -7.7}, "Bi 6p": {"electrons_per_atom": 4.1, "centre_eV": -1.0, "lower_mark_eV": -3.5, "upper_mark_eV": -0.2}}, "shares_within_0.3_eV_of_the_valence_band_top_percent": {"Bi 6p": 89, "In 5p": 1, "the rest": 10}, "shares_within_0.3_eV_of_the_conduction_band_bottom_percent": {"Bi 6p": 21, "Bi 6s": 15, "In 5s": 3, "the rest": 61}, "shares_of_the_highest_filled_state_percent": {"Bi 6p": 93, "the rest": 7}, "shares_of_the_lowest_empty_state_percent": {"Bi 6s": 18, "Bi 6p": 9, "In 5s": 3, "the rest": 71}}, "ground_state": {"method": "r²SCAN+rVV10", "program": "our DFT code", "energy_above_hull_meV_per_atom": 16, "magnetic_order": "none"}, "notes_on_the_results": {"notes": ["Part of In 5p lies far down, among the s bands, which pull its lower mark down to −10.3 eV, and can pull its centre too, which comes out at −3.09 eV, so neither is given as a value.", "The highest energy at which Cs 5p holds most of the states is −9.08 eV, and the next band begins 4.25 eV above that.", "The rest of the states lies in shells that aren't named, such as most elements' outer s, or in no orbital, as between the atoms. At the conduction-band bottom it is so large that the named shells are a poor description. Most metals' empty p shells aren't projected on, so their neighbours' counts and shares take in part of that weight."]}, "run_times": {"this_property": ["Our DFT code, r²SCAN+rVV10 single point with density of states (12 atoms, 4×4×4 k-mesh, 8×8×8 k-mesh for the density of states): 75 s on 16 vCPUs (Intel Xeon)."]}}